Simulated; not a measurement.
{"formula": "Ba3MgNb2O9", "space_group": "P-3m1", "property": "the electronic and static permittivities, Born charges and optical vibrations at Γ", "method": {"name": "the dielectric response, starting from the crystal as relaxed in revPBE+D3", "program": "our DFT code", "run_in": "revPBE+D3", "as_run": ["Our DFT code calculated the response to a field and the vibrations at Γ by perturbation theory in revPBE+D3, for the relaxed crystal. The k-mesh may be coarse for the vibrations. It wasn't refined further, since a small error in their forces would change the static permittivity by under 4%."], "by_quantity": ["birefringence: revPBE+D3, of the electrons alone, at long wavelengths; in size", "refractive index: revPBE+D3, of the electrons alone, at long wavelengths"], "in_general": "Perturbation theory gives the electronic permittivity and, except in most magnets, the Born charges. Where it can't take the ground state's functional, another stands in. Harmonic vibrations give the ions' part. Against measurements, r²SCAN's electronic permittivity was typically 5% off (HSE06's 2%), at worst 31% high or 66% low, and the top frequency 3%. Across 120 crystals, r²SCAN's static permittivity was typically 4% off below 20, and 21% above. Our DFT code gives the electrons' response and force constants. A repeat uses VASP. Our own scripts take slopes where runs give only forces or Berry phases, impose symmetry and sum rules, find the modes, and apply Gonze and Lee's formulas."}, "notes": ["Our DFT code calculated the response to a field and the vibrations at Γ by perturbation theory in revPBE+D3, for the relaxed crystal. The k-mesh may be coarse for the vibrations. It wasn't refined further, since a small error in their forces would change the static permittivity by under 4%."], "values": {"electronic_permittivity": 4.83, "static_permittivity": 43.5, "refractive_index": 2.199, "birefringence": 0.039, "lowest_optical_vibration_at_Γ_in_cm⁻¹": 95, "highest_vibration_at_Γ_without_the_longitudinal_shift_in_cm⁻¹": 775, "highest_vibration_at_Γ_with_the_longitudinal_shift_in_cm⁻¹": 779}, "structure": {"cell": {"a": 5.785, "c": 7.099}, "sites": [["Ba", "1a", 0, 0, 0], ["Ba", "2d", "1/3", "2/3", 0.3325], ["Mg", "1b", 0, 0, 0.5], ["Nb", "2d", "1/3", "2/3", 0.8206], ["O", "3e", 0.5, 0, 0], ["O", "6i", 0.1712, 0.8288, 0.6739]], "relaxed_in": "revPBE+D3", "starting_structure": "a measured one from the Crystallography Open Database"}, "notes_on_the_results": {"notes": ["Electronic permittivity ε∞, with the ions held: 4.89 in the plane of a and b and 4.72 along c, with a mean of 4.83. Well below the gap and above the vibrations, the mean gives a refractive index of 2.199, and the birefringence is 0.039, with the lower index for a field along c.", "Born charges in e, as means over directions: Ba1 +2.76 (principal values +2.02, +3.13 and +3.13), Ba2 +2.84 (principal values +2.66, +2.66 and +3.18), Mg +2.90, Nb +6.57, O1 −2.99 (principal values −5.27, −1.89 and −1.82), O2 −2.58 (principal values −3.68, −2.04 and −2.03).", "Static permittivity, with the ions free and the cell held: 50.6 in the plane of a and b and 29.1 along c, with a mean of 43.5. Of the 38.6 that the ions add to the mean, 14.2 comes from the vibration at 131 cm⁻¹ (kinetic energy 47% O, 41% Ba and 11% Nb), 12.2 from that at 189 cm⁻¹ (55% O and 39% Nb) and 3.63 from that at 271 cm⁻¹ (46% O, 26% Mg and 25% Nb). The lowest vibration that adds 0.1 or more is at 95 cm⁻¹ (95% Ba), and adds 0.95. The polar vibrations' mean frequency, weighted by what each adds and taken over inverse squares, is 154 cm⁻¹.", "Optical vibrations at Γ, without the longitudinal shift, run from 95 to 775 cm⁻¹, and number 42. The lowest one's kinetic energy is 95% Ba, and the highest one's 99% O. With the field that a long polar wave brings, the highest frequency in any direction is 779 cm⁻¹."]}, "run_times": {"this_calculation": ["Our DFT code, revPBE+D3 DFPT Γ-point phonons, permittivity and Born charges with their ground state (15 atoms, 4×4×4 k-mesh, 4×4×4 k-mesh for the density and further k-points of its own for the field's response): 15 s on 16 vCPUs (AMD EPYC)."]}}